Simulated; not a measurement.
{"film": "organosilicate glass (SiCOH) with one methyl group to three Si", "gas": "Ne", "method": "Plane-wave PAW DFT in VASP 6.6.1, at Γ, in fixed periodic cells with one neutral molecule or atom of the gas. The learned potential PET-MAD-S 1.6, with D3, proposed the sites and paths, and chose the optimiser's steps. Any structure here was then relaxed on r²SCAN+rVV10's own forces, with a cutoff of 400 eV and VASP's standard PAW datasets for most non-metals. Those settings also gave the vibrations, and leave multiple bonds such as N₂'s about 1% too long. Energies are single points at those structures, with more accurate datasets and a cutoff of 600 eV, in r²SCAN+rVV10, rev-vdW-DF2, PBE0-D3(BJ) and r²SCAN. The last lacks long-range dispersion, and any of them may prefer another site or path than the first's. Spin is assumed to be absent. Energies have no zero-point or thermal term, unless they say so.", "cells": "The film is modelled by 5 periodic cells, with no surface, which were chosen from 12 for a low energy and a wide gap. Each was built from chosen groups, with no dangling bond, by Wooten, Winer and Weaire's bond switching on our own rough springs, at a chosen 1.72 g/cm³, so its chemistry is assumed, and a deposited film has more defects. The learned potential PET-MAD-S 1.6 then relaxed each, with or without a brief anneal, and kept whichever of 60 or more local disturbances lowered it, and r²SCAN+rVV10 relaxed it to zero stress. This case tried 5 of them, with their atoms relaxed again in VASP.", "check_against_measurements": "This case has no verdict of its own. r²SCAN+rVV10's medians, with zero-point energy, were compared with measurements by marks that were set beforehand. Plain, melt-quenched amorphous SiO₂ passes, against silica glass. For He, Ne, H₂, O₂, Ar and N₂ the barriers to diffusion are off by 0.11 eV (14%) on average, and the permeabilities, at 200 to 1,000 °C, by a factor of 5. With Kr too, the permeabilities' activation energies are off by 0.16 eV (19%). Ar's barriers are too high, and O₂'s and N₂'s too low. SiO₂ of ordinary density that was built by bond switching is too open: its permeabilities are about 30 times too high, and their activation energies just miss their mark of 25%. A looser set of four barriers to diffusion, whose real films may differ from these cells, is off by 44%, and misses its mark of 35%. He's in amorphous ZrSiO₄ is within 1%, and water's is too low by under 10% in SiO₂ and by about a quarter in porous SiCOH, but H₂'s in hydrogenated carbon is six times too high. Against membranes that probably have pores or defects, with no mark, the activation energies of He and H₂ in SiC:H are six to eight times too high, and in the most methylated SiCOH, He's is about 20% too high and CO₂'s a third of the measured one. So a deposited film may pass a gas far more easily than these cells do.", "known_errors": "These are of the barrier to permeation in r²SCAN+rVV10, with percentages of the values' mean size. A case's cells scatter by 0.42 eV (37%) on average, as a standard deviation, so a median of five is itself rough. In cells of 22 films, nearly all of light elements, eight k-points or single points in a second code (our DFT code) each moved it by under 0.01 eV (under 1%) on average. Relaxing at the final settings moved it by 0.02 eV (1%), mostly through one cell that fell by a fifth. In the learned potential, eight copies of the cell with one molecule lowered it by 0.04 eV (3%) on average, and by up to 0.12 eV, in the 20 that converged. A harder search from another seed gave the same value, to 0.03 eV, in 24 of 28 cells, a lower one in two, a higher one in one, and no path in one. ", "film_alone": {"atoms_in_a_cell": {"Si": 30, "C": 10, "O": 55, "H": 30}, "density_g_per_cm3": 1.81, "median_gap_at_Γ_eV": {"r²SCAN+rVV10": 6.2, "rev-vdW-DF2": 5.37, "PBE0-D3(BJ)": 8.0, "r²SCAN": 6.34}}, "definitions": "A cell's path is the lowest that was found on which the gas can go on without end, in any one direction, through the periodic film. A window is a narrow place between two voids, and a top is a maximum of the energy along a path. The barrier to permeation is the highest top's energy minus the free gas's, and is negative where the whole path lies below that. The barrier to diffusion is that top's energy minus the cell's lowest site's, for a gas that has come to equilibrium among the sites. The gas has to stay whole, with no new covalent bond, though it may bind to a metal's ion, and H₂O, NH₃, HF and H₂ to any cation. Nothing here includes pinholes, cracks, grain boundaries, pores wider than a cell or transport after a reaction, any of which can carry far more in a real film. The potential searched the windows, dropping any hop in which the gas reacts, and it alone shows that a path joins up. DFT converged those of its tops that could be the highest, and their rivals, and then relaxed to both sides of the highest. A ring is a loop of the film's bonds at that top. The gas is followed in straight lines from the top to the minima on both sides, and may cross the smallest ring well before or after the top, which counts only if that ring is still whole. A larger ring is also named if one was found around the gas at the top. A top's lowest vibration is taken for the one along the path, and is left out. The gas's vibrations are harmonic, with the film held. One whose force constant is negative or under 0.05 eV/Å² is listed as soft, and is raised to that wherever it's used. The film's strain energy is that of its atoms as they stand, with the gas taken away, minus the relaxed film's. Two of the film's atoms count as bonded up to 0.33 Å beyond their covalent radii's sum, but not a metal to a metal, Si or Ge, nor two cations that only share an edge. A bond is listed as broken or made only if their distance also changes by more than 0.5 Å.", "cells_with_a_value": 5, "median_barrier_to_permeation_eV": {"r²SCAN+rVV10": 0.09, "rev-vdW-DF2": 0.21, "PBE0-D3(BJ)": 0.23, "r²SCAN": 0.19}, "methods_with_dispersion_agree_on_that": {"on_the_sign": true, "spread_eV": 0.14, "as_a_percent_of_r²SCAN+rVV10's": 156}, "median_barrier_to_diffusion_eV": {"r²SCAN+rVV10": 0.24, "rev-vdW-DF2": 0.31, "PBE0-D3(BJ)": 0.3, "r²SCAN": 0.25}, "r²SCAN+rVV10's_medians_with_the_gas's_zero-point_energy_eV": {"permeation": 0.11, "diffusion": 0.25}, "rough_permeability": {"about": "By transition-state theory at each cell's highest top alone: (kT/h) × (q_top/q_gas) × exp(−E/kT) × L²/(3V) ÷ RT. E is the barrier to permeation with no zero-point energy, L the path's repeat and V the cell's volume. q_top is the partition function of the gas's vibrations there, less the lowest, and q_gas the free ideal gas's in a unit volume, both from the bottoms of their wells. Every method takes r²SCAN+rVV10's vibrations. For a dilute gas, the flux through a film is this times the difference in pressure, divided by the thickness. It leaves out other paths and tops, tunnelling, the film's own motion and any change in the film on heating. It's therefore uncertain by a power of ten at best, and by many where the barrier is high, the film is cold or the cells differ.", "median_log10_of_mol_per_m_s_Pa": {"25 °C": {"r²SCAN+rVV10": -15.2, "rev-vdW-DF2": -17.1, "PBE0-D3(BJ)": -17.5, "r²SCAN": -16.8}, "200 °C": {"r²SCAN+rVV10": -14.5, "rev-vdW-DF2": -15.7, "PBE0-D3(BJ)": -15.9, "r²SCAN": -15.5}, "400 °C": {"r²SCAN+rVV10": -14.1, "rev-vdW-DF2": -14.9, "PBE0-D3(BJ)": -15.1, "r²SCAN": -14.8}}, "r²SCAN+rVV10's_in_each_cell": {"25 °C": [-14.5, -13.1, -18.5, -15.2, -16.5], "200 °C": [-14.2, -13.1, -16.7, -14.5, -15.4], "400 °C": [-14.0, -13.1, -15.7, -14.1, -14.8]}}, "by_cell": {"cell 1": {"search": "The potential tried 74 windows and relaxed 38 hops among 32 sites, in 11,359 force calls. The path repeats after 12.0 Å. DFT was run at 2 of its 5 tops, and at 4 of rival paths.", "highest_top": {"energy_above_the_free_gas_eV": {"r²SCAN+rVV10": 0.03, "rev-vdW-DF2": 0.16, "PBE0-D3(BJ)": 0.17, "r²SCAN": 0.13}, "r²SCAN+rVV10": {"it_is": "a converged saddle", "zero-point_energy_above_the_free_gas's_eV": 0.02, "gas's_wavenumbers_per_cm": [170, 170], "nearest_contacts_Å": "Ne···H 2.27, Ne···H 2.65, Ne···O 2.68, Ne···O 2.70, Ne···O 2.73, Ne···O 2.83", "gas's_Bader_charge": -0.03, "from_its_centre_to_the_untouched_film's_nearest_atom_Å": 2.15, "film's_largest_move_Å": "H 0.14", "film's_strain_energy_eV": 0.02, "film's_bonds_changed": "none", "film's_atoms_within_4_Å_of_that_centre": "H -0.96 -0.99 1.80; H -1.73 0.58 1.93; O 0.73 2.58 -0.02; O -0.02 -2.68 -0.35; O 1.52 -1.22 -1.91; O -1.87 2.12 -0.07; C -1.88 -0.48 2.10; O 0.39 0.99 -2.72; Si 1.80 0.30 -2.37; O 2.55 1.09 -1.20; Si -0.69 2.94 0.65; H 2.47 0.80 1.75; H -2.69 -0.83 1.44; Si 2.32 2.28 -0.13; Si 0.95 -2.70 -1.66; O -0.64 2.59 2.23; O -2.16 1.54 -2.66; C 2.98 1.73 1.49; Si -1.28 -3.63 0.07; Si -2.82 2.31 -1.39; Si -0.83 1.65 -3.55"}}, "barrier_to_diffusion_eV": {"r²SCAN+rVV10": 0.16, "rev-vdW-DF2": 0.25, "PBE0-D3(BJ)": 0.25, "r²SCAN": 0.18}, "the_step_across_that_top_in_r²SCAN+rVV10": {"gas's_move_Å": 5.1, "film's_largest_move_Å": 0.2, "smallest_ring_found_that_the_gas_passes_through": "Si₉O₉", "top_above_the_minima_on_its_two_sides,_at_the_relaxations'_settings_eV": [0.14, 0.13]}}, "cell 2": {"search": "The potential tried 74 windows and relaxed 32 hops among 23 sites, in 8,016 force calls. The path repeats after 12.1 Å. DFT was run at 4 of its 4 tops, and at 3 of rival paths.", "highest_top": {"energy_above_the_free_gas_eV": {"r²SCAN+rVV10": -0.02, "rev-vdW-DF2": 0.04, "PBE0-D3(BJ)": 0.02, "r²SCAN": 0.04}, "r²SCAN+rVV10": {"it_is": "a converged saddle", "zero-point_energy_above_the_free_gas's_eV": 0.01, "gas's_wavenumbers_per_cm": [60, 120], "nearest_contacts_Å": "Ne···H 2.22, Ne···H 2.40, Ne···H 2.59, Ne···H 2.73, Ne···H 2.93, Ne···H 3.04", "gas's_Bader_charge": -0.02, "from_its_centre_to_the_untouched_film's_nearest_atom_Å": 2.05, "film's_largest_move_Å": "H 0.30", "film's_strain_energy_eV": 0.02, "film's_bonds_changed": "none", "film's_atoms_within_4_Å_of_that_centre": "H -0.08 -1.90 1.13; H -1.02 2.14 -0.38; H 1.94 0.67 -1.58; H 0.62 1.77 -1.98; H -1.78 1.02 2.09; H -0.95 -0.35 2.87; C 1.49 1.26 -2.38; H -2.71 1.64 -0.28; C -2.02 2.35 -0.75; C -0.30 -2.80 1.71; H 1.15 0.56 -3.15; C -1.65 0.48 3.04; H -2.04 2.18 -1.83; H 0.96 -2.23 -2.60; H -1.39 -2.86 1.86; H 3.44 0.71 1.23; H 0.16 -2.70 2.70"}}, "barrier_to_diffusion_eV": {"r²SCAN+rVV10": 0.12, "rev-vdW-DF2": 0.1, "PBE0-D3(BJ)": 0.08, "r²SCAN": 0.1}, "the_step_across_that_top_in_r²SCAN+rVV10": {"gas's_move_Å": 4.8, "film's_largest_move_Å": 0.1, "smallest_ring_found_that_the_gas_passes_through": "our search found none, but can miss a large one", "top_above_the_minima_on_its_two_sides,_at_the_relaxations'_settings_eV": [0.1, 0.09]}}, "cell 3": {"search": "The potential tried 74 windows and relaxed 39 hops among 37 sites, in 18,896 force calls. The path repeats after 12.2 Å. DFT was run at 1 of its 7 tops, and at 3 of rival paths.", "highest_top": {"energy_above_the_free_gas_eV": {"r²SCAN+rVV10": 0.28, "rev-vdW-DF2": 0.38, "PBE0-D3(BJ)": 0.36, "r²SCAN": 0.36}, "r²SCAN+rVV10": {"it_is": "a converged saddle", "zero-point_energy_above_the_free_gas's_eV": 0.02, "gas's_wavenumbers_per_cm": [90, 250], "nearest_contacts_Å": "Ne···H 2.16, Ne···H 2.42, Ne···H 2.49, Ne···O 2.52, Ne···O 2.60, Ne···C 2.64", "gas's_Bader_charge": -0.03, "from_its_centre_to_the_untouched_film's_nearest_atom_Å": 1.74, "film's_largest_move_Å": "H 0.48", "film's_strain_energy_eV": 0.14, "film's_bonds_changed": "none", "film's_atoms_within_4_Å_of_that_centre": "H -0.35 -0.43 -2.09; H 1.41 -0.57 -1.89; H -1.16 1.79 -1.28; O -0.88 1.34 1.94; O 0.80 -0.73 2.36; C 0.54 -1.00 -2.39; H 0.41 -2.03 -2.04; Si 0.29 0.73 2.88; H -3.29 -0.31 0.81; C -1.14 2.53 -2.09; Si 2.14 -1.63 2.26; H -0.11 2.62 -2.43; O 3.23 -1.15 1.15; O 1.60 1.69 2.85; Si -2.48 1.52 2.25; C -3.39 -0.03 1.87; H -3.00 -0.86 2.47"}}, "barrier_to_diffusion_eV": {"r²SCAN+rVV10": 0.41, "rev-vdW-DF2": 0.47, "PBE0-D3(BJ)": 0.43, "r²SCAN": 0.41}, "the_step_across_that_top_in_r²SCAN+rVV10": {"gas's_move_Å": 4.8, "film's_largest_move_Å": 0.2, "smallest_ring_found_that_the_gas_passes_through": "Si₁₁O₁₁", "top_above_the_minima_on_its_two_sides,_at_the_relaxations'_settings_eV": [0.39, 0.38]}}, "cell 4": {"search": "The potential tried 73 windows and relaxed 31 hops among 33 sites, in 13,232 force calls. The path repeats after 16.9 Å. DFT was run at 1 of its 7 tops, and at 3 of rival paths.", "highest_top": {"energy_above_the_free_gas_eV": {"r²SCAN+rVV10": 0.09, "rev-vdW-DF2": 0.21, "PBE0-D3(BJ)": 0.23, "r²SCAN": 0.19}, "r²SCAN+rVV10": {"it_is": "a converged saddle", "zero-point_energy_above_the_free_gas's_eV": 0.02, "gas's_wavenumbers_per_cm": [120, 200], "nearest_contacts_Å": "Ne···H 2.25, Ne···H 2.40, Ne···H 2.52, Ne···H 2.67, Ne···O 2.71, Ne···O 2.71", "gas's_Bader_charge": -0.03, "from_its_centre_to_the_untouched_film's_nearest_atom_Å": 2.1, "film's_largest_move_Å": "H 0.43", "film's_strain_energy_eV": 0.08, "film's_bonds_changed": "none", "film's_atoms_within_4_Å_of_that_centre": "H -0.35 2.14 0.61; H 0.14 1.65 -1.73; H 1.38 0.44 -2.06; H 2.43 -1.00 -0.52; O 0.20 -2.32 1.37; O -2.15 -1.22 1.11; C 1.21 1.51 -1.92; H 1.76 1.83 -1.04; H 1.28 -1.93 -1.52; Si -1.00 -1.62 2.15; O -0.50 -0.29 2.91; C 2.08 -2.01 -0.78; O -2.96 0.80 -0.40; C -0.35 3.07 1.17; Si -3.28 -0.73 0.10; Si 1.54 -2.95 0.70; O 1.15 1.69 3.20; H -1.32 3.16 1.67; H -0.25 3.89 0.45; O -3.36 -1.72 -1.20"}}, "barrier_to_diffusion_eV": {"r²SCAN+rVV10": 0.24, "rev-vdW-DF2": 0.31, "PBE0-D3(BJ)": 0.31, "r²SCAN": 0.25}, "the_step_across_that_top_in_r²SCAN+rVV10": {"gas's_move_Å": 6.6, "film's_largest_move_Å": 0.1, "smallest_ring_found_that_the_gas_passes_through": "Si₁₁O₁₁", "top_above_the_minima_on_its_two_sides,_at_the_relaxations'_settings_eV": [0.25, 0.24]}}, "cell 5": {"search": "The potential tried 73 windows and relaxed 32 hops among 31 sites, in 15,906 force calls. The path repeats after 11.5 Å. DFT was run at 3 of its 5 tops, and at 2 of rival paths.", "highest_top": {"energy_above_the_free_gas_eV": {"r²SCAN+rVV10": 0.16, "rev-vdW-DF2": 0.26, "PBE0-D3(BJ)": 0.24, "r²SCAN": 0.24}, "r²SCAN+rVV10": {"it_is": "a converged saddle", "zero-point_energy_above_the_free_gas's_eV": 0.02, "gas's_wavenumbers_per_cm": [120, 170], "nearest_contacts_Å": "Ne···H 2.25, Ne···H 2.27, Ne···H 2.57, Ne···O 2.64, Ne···H 2.71, Ne···C 2.81", "gas's_Bader_charge": -0.02, "from_its_centre_to_the_untouched_film's_nearest_atom_Å": 1.55, "film's_largest_move_Å": "H 0.83", "film's_strain_energy_eV": 0.13, "film's_bonds_changed": "none", "film's_atoms_within_4_Å_of_that_centre": "H 0.32 -1.43 -1.71; H -0.81 1.95 -0.83; H 1.75 -1.75 -0.70; O 0.06 0.22 2.63; H -0.36 2.58 0.77; C 1.36 -1.75 -1.73; C -0.57 2.86 -0.27; O -1.68 -1.62 1.84; Si -1.44 -0.36 2.82; H 0.34 3.28 -0.71; Si 1.57 0.07 3.19; O -2.50 0.80 2.41; O 2.30 -1.22 2.55; H 2.43 2.79 -0.16; O 2.85 0.70 -2.26; H 1.39 -2.78 -2.09; Si 2.38 -0.73 -2.87; O 2.41 1.37 2.74"}}, "barrier_to_diffusion_eV": {"r²SCAN+rVV10": 0.31, "rev-vdW-DF2": 0.35, "PBE0-D3(BJ)": 0.3, "r²SCAN": 0.3}, "the_step_across_that_top_in_r²SCAN+rVV10": {"gas's_move_Å": 5.1, "film's_largest_move_Å": 0.2, "smallest_ring_found_that_the_gas_passes_through": "Si₁₃O₁₃", "top_above_the_minima_on_its_two_sides,_at_the_relaxations'_settings_eV": [0.29, 0.22]}}}, "run_times": ["r²SCAN+rVV10 relaxation and vibrations of the free gas, in VASP (1 atoms): 50 s on 16 vCPUs (AMD EPYC).", "single points in r²SCAN+rVV10, then rev-vdW-DF2, then r²SCAN, then PBE0-D3(BJ), in VASP, 16 runs (1 to 126 atoms): 209 to 1,964 s each on 16 vCPUs (AMD EPYC, Intel Xeon).", "r²SCAN+rVV10 relaxation of the film alone, in VASP, 7 runs (125 atoms): 247 to 496 s each on 16 vCPUs (AMD EPYC, Intel Xeon).", "the search for sites and paths with the learned potential PET-MAD-S 1.6, 5 runs (126 atoms): 1,437 to 3,378 s each on 16 vCPUs (AMD EPYC).", "r²SCAN+rVV10 relaxation of the gas at a site, in VASP, 20 runs (126 atoms): 153 to 529 s each on 16 vCPUs (AMD EPYC, Intel Xeon).", "r²SCAN+rVV10 search for the saddle at a top, in VASP, 26 runs (126 atoms): 352 to 1,025 s each on 16 vCPUs (AMD EPYC, Intel Xeon).", "r²SCAN+rVV10 relaxations from both sides of the highest top, in VASP, 5 runs (126 atoms): 1,085 to 2,268 s each on 16 vCPUs (AMD EPYC, Intel Xeon).", "single points in r²SCAN+rVV10, in VASP, 10 runs (125 atoms): 203 to 387 s each on 16 vCPUs (AMD EPYC, Intel Xeon).", "r²SCAN+rVV10 vibrations of the gas in the held film, in VASP, 10 runs (126 atoms): 349 to 804 s each on 16 vCPUs (AMD EPYC, Intel Xeon)."]}